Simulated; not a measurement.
{"formula": "BaTa2Nb2O6", "space_group": "P4/mmm", "property": "plasma frequency and Fermi velocity", "method": {"name": "r²SCAN", "program": "The DFT code and BoltzTraP2 26.3.1", "known_error": "In our tests on 28 metals, its plasma frequencies missed the measured ones by 13% in the median and were mostly too high, most of all in the magnets Fe and FeSn, at 1.7 and 2.6 times the measured."}, "notes": ["BoltzTraP2 interpolated the bands from 354 irreducible k-points. The sums over the Fermi surface are at 300 K, without spin–orbit coupling. The plasma frequency is Drude's, unscreened. All electrons are taken to have one mean free path λ, which isn't calculated. Correlations that make electrons heavier are left out."], "values": {"plasma_frequency_eV": 3.26, "rms_fermi_velocity_1e5_m_per_s": 5.49, "resistivity_times_mean_free_path_1e-16_ohm_m2": 26.1, "lowest_plasma_frequency_eV": 2.94, "highest_plasma_frequency_eV": 3.41, "resistivity_times_mean_free_path_along_best_axis_1e-16_ohm_m2": 25.5, "resistivity_times_mean_free_path_along_worst_axis_1e-16_ohm_m2": 27.4}, "structure": {"cell": {"a": 4.177, "c": 8.211}, "sites": [["Ba", "1a", 0, 0, 0], ["Ta", "2h", 0.5, 0.5, 0.2539], ["Nb", "2e", 0, 0.5, 0.5], ["O", "1b", 0, 0, 0.5], ["O", "1c", 0.5, 0.5, 0], ["O", "4i", 0, 0.5, 0.2397]], "relaxed_in": "r²SCAN", "starting_structure": "a calculated one, made by putting other elements into a structure from the Materials Project or the Crystallography Open Database and relaxing it with the learned potential PET-OMat"}, "ground_state": {"method": "r²SCAN", "program": "dft", "energy_above_hull_meV_per_atom": 10, "magnetic_order": "none"}, "notes_on_the_results": {"notes": ["The plasma frequency is 3.41 eV in the ab plane and 2.94 along c, with a root mean square of 3.26. On their own k-mesh, these sums have 0.18 states per eV and atom at the Fermi level.", "The resistivity times λ is 25.5 × 10⁻¹⁶ Ω m² in the ab plane and 27.4 along c, with a harmonic mean of 26.1."]}, "run_times": {"this_property": ["r²SCAN single point with band energies (11 atoms, 294 k-points, bands at 65 k-points): 17 s on 4 vCPUs (AMD EPYC).", "r²SCAN single point with band energies, 4 runs (11 atoms, 294 k-points): from 7 s (bands at 147 k-points) to 17 s (bands at 320 k-points) on 16 vCPUs (AMD EPYC), summing to 45 s.", "BoltzTraP2, band interpolation and Boltzmann transport, 3 runs (11 atoms, 5 bands): from 4 s (65 irreducible k-points) to 5 s (354 irreducible k-points) on 4 vCPUs (AMD EPYC), summing to 13 s.", "Together these used 14 vCPU-minutes."]}}